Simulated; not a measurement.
{"formula": "Cs3NdPm2S6", "space_group": "C2/m", "property": "refractive index and optical absorption", "method": {"name": "r²SCAN+rVV10 by independent particles, moved to HSE06's gap, without excitons, local fields, phonons or spin–orbit coupling", "program": "our DFT code", "known_error": "We have no test with 4f electrons held in the core, and in our tests on 54 other crystals with direct gaps over 1.2 eV, it missed the refractive index measured below the gap by 3% on average."}, "notes": ["The 4f electrons of Nd and Pm are held in the core, so every transition from or to them is missing, and the real crystal can absorb light below these onsets.", "The onsets share the error of HSE06's gap. In our tests on six semiconductors with 4f electrons in the core, HSE06's gap was narrower than the measured one, mostly an edge of absorption, by 0.35 eV on average and by up to 0.6.", "Coordinates of k are in the reciprocal axes of the conventional cell.", "The remaining notes are on the crystal's structure and ground state.", "Nd and Pm are calculated as trivalent, with their 4f electrons held in the core, so those moments and levels are left out. Their PAW files are pslibrary's, regenerated with an added f projector that was set by agreement with VASP.", "The gap in r²SCAN+rVV10 is usually too narrow, but the 4f levels that are left out, above all Pr's and Tb's, can really lie inside a wide gap, and make the real one narrower still."], "structure": {"cell": {"a": 7.25, "b": 12.557, "c": 8.405, "beta": 106.7}, "sites": [["Cs", "2a", 0, 0, 0], ["Cs", "4g", 0, 0.3336, 0], ["Nd", "2d", 0, 0.5, 0.5], ["Pm", "4h", 0, 0.1667, 0.5], ["S", "4i", 0.2275, 0, 0.6878], ["S", "8j", 0.2303, 0.3324, 0.688]], "relaxed_in": "r²SCAN+rVV10", "starting_structure": "a calculated one from the Alexandria database"}, "values": {"refractive_index_at_long_wavelengths": 2.18, "electronic_permittivity": 4.75, "refractive_index_at_589_nm": 2.29, "refractive_index_at_589_nm_by_polarisation": {"perpendicular to the ab plane": 2.23, "along b": 2.32, "along a": 2.32}, "birefringence_at_long_wavelengths": 0.075, "birefringence_at_589_nm": 0.096, "abbe_number": 14, "onset_of_direct_absorption_at_1_per_μm_eV": 3.41, "onset_above_band_gap_eV": 0.42, "onset_of_direct_absorption_at_10_per_μm_eV": 3.57, "direct_absorption_at_589_nm_per_μm": 0, "efficiency_of_an_ideal_solar_cell_0.5_μm_thick_by_direct_absorption_percent": 1.5}, "ground_state": {"method": "r²SCAN+rVV10", "program": "our DFT code", "energy_above_hull_meV_per_atom": 3, "magnetic_order_without_4f_moments": "none"}, "notes_on_the_results": {"notes": ["Every transition is moved up by 0.62 eV, which makes the least direct gap 3.27 eV, as in HSE06. The band gap in HSE06 is 2.99 eV, and without phonons nothing is absorbed between the two.", "The transition across r²SCAN+rVV10's least direct gap, at a point near k = (0.5, 0.39, −0.5), is forbidden or nearly so: its Kane energy 2|p|²/m is under 0.01 eV. The first transition at that point whose mean Kane energy is 1 eV or more lies 0.20 eV higher.", "The polarisations' onsets lie close together: their spread, from where one reaches 1 per μm to where all do, is 0.03 eV.", "Up to 10 eV, the mean ε₂, smoothed by 0.1 eV, has peaks of 5.3 at 4.4 eV and 9.1 at 7.5 eV.", "Sunlight (AM1.5G) offers 1.9 mA/cm² above the band gap of 2.99 eV, of which a film 500 nm thick on a mirror, with no reflection at its front, absorbs 0.6 by direct transitions. With only the radiative loss of a perfect absorber with that gap, a film's efficiency would be 1.5%."]}, "run_times": {"this_property": ["Our DFT code, HSE06 single point with band energies (12 atoms, 30 k-points, bands at 7 k-points): 6.1 min on 16 vCPUs (Intel Xeon).", "Our DFT code, r²SCAN+rVV10 single point with independent-particle optics (12 atoms, 48 k-points, 128 bands, k·p interpolation between the k-points): 86 s on 4 vCPUs (Intel Xeon).", "Our DFT code, r²SCAN+rVV10 single point with independent-particle optics (12 atoms, 48 k-points, 1 k-point for the optics, 42 empty bands): 64 s on 4 vCPUs (Intel Xeon).", "Together these used 1.8 vCPU-hours."]}}